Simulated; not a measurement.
{"defect": "F in place of O", "place": "8.9 Å from the electrode's outer plane at interface 1, in the amorphous Al₂O₃", "stack": "amorphous Al₂O₃ between TaN(001) electrodes with 4.8 more O per nm²", "series": ["F in place of O, in a stack of amorphous Al₂O₃ between TaN(001) electrodes with 4.8 more O per nm², by its depth", "Impurities in place of O in the middle of the oxide, in a stack of amorphous Al₂O₃ between TaN(001) electrodes with 4.8 more O per nm², by the element", "F in place of O in the middle of the oxide, for amorphous Al₂O₃ between electrodes, by the electrode"], "model": "The clean cell has 327 atoms and an area of 126 Å², with sides of 11.2 and 11.2 Å. It repeats the electrode and the oxide with no vacuum, so it's a shorted capacitor with two interfaces, whose outer planes of metal are 19.5 Å apart. The electrode is 5 atomic planes of stoichiometric rock-salt TaN(001). It has r²SCAN's lattice. The oxide has 6 O atoms beyond its formula for each interface. So thin a glass lies partly in layers along the electrodes. In r²SCAN this glass's bands lie about 0.4 eV higher in its middle than near its faces, which a charged defect feels, and which the given edges average out. The learned potential PET-MAD melted the oxide and cooled it over 19 ps to its bulk's density, with springs that kept the electrode whole and the layers from mixing. r²SCAN took the lowest of 3 such stacks, tried 28 local disturbances on it (none of the last round lowered it by over 0.06 eV), and relaxed its atoms and period. It is one model, and a real interface has many structures. A barrier comes from a straight line through the oxide's inner potentials, extended towards the metal, though in a glass they can bend. ", "method": "Plane-wave PAW DFT, with waves that fade out about a cutoff of 510 eV and end at 561, a shifted 2×2×1 k-mesh and 0.2 eV of Gaussian smearing, extrapolated to none. The meta-GGA r²SCAN and the screened hybrid HSE06 each relaxed all the atoms, and the meta-GGA LAK is a single point on r²SCAN's structures. Each functional's last run had a search for lower electronic states, and a free spin unless a note says otherwise. A hybrid gives the oxide the widest gap of these, and is the least suited to the metal. The learned potential PET-MAD relaxed 15 starts at this site. r²SCAN relaxed 2 of the resulting forms, and then the lowest with its ions moved as for a higher and a lower charge. HSE06 began from r²SCAN's lowest, from any near rival of another charge, and with those moves if a level lay near the Fermi level. Before r²SCAN's lowest form was chosen, another learned potential relaxed 64 distortions of the best so far, and r²SCAN relaxed 3 of the new forms that it gave. The lattice is the clean stack's. Every formation energy includes r²SCAN's step to a 4×4×1 mesh, which is +0.03 eV. The oxide's band edges are its bulk's in the same functional, lined up by the potential at its inner atoms. A glass's lie in the tails of its bands. The cell is neutral, so any charge on the defect comes from the electrodes, whose Fermi level sets it. Every value is for this cell's 8.0 × 10¹³ defects per cm², with no correction to a lone defect. Inside the oxide that density favours smaller charges, lowers a positive defect's levels and raises a negative one's. No value has vibrations or temperature.", "known_errors": "Against 10 measured barriers for electrons, in stacks with stoichiometric interfaces, HSE06 was 1.34 eV off on average (42% of their size), mostly too low. That failed our check, as it did no better between like cases than predicting no change. Against 8 measured barriers for electrons, in stacks with oxidised interfaces, HSE06 was 0.80 eV off on average (25% of their size), mostly too low. That failed our check, as it did no better between like cases than predicting no change. A defect's shift of the barrier had the measured sign in 9 of 9 cases in HSE06, as a median over sites, though 7 of those medians were under 0.1 eV. No formation energy or size of a shift was checked. Where this model's barriers differ from a real gate's, a defect inside the oxide can take another charge there, and its energy differs by about its charge times that. In r²SCAN, doubling the cell's area (at one k-point) lowered the formation energies of charged defects inside the oxide by 0.07 to 0.21 eV in HfO₂ (four cases, averaging 3.5% of their mean size) and by 0.4 to 0.5 eV in SiO₂ (three, 23%). It moved two in amorphous Al₂O₃ by −0.1 and +0.7 eV, the second of which had rebuilt the small cell's glass, and two at an interface by up to 0.06 eV. A harder search, from other random starts, agreed within 0.02 eV in 22 of 23 sampled cases, and lowered one O vacancy in a glass by 1.4 eV (23%). Both used only PET-MAD. Further starts from another learned potential lowered 5 of 50 cases by over 0.1 eV, by a median of 0.4 eV (19%) and up to 4.8, and the method says whether this case had those. No search annealed, so a lower form can still be missed, above all in a glass.", "notes": ["In HSE06 and r²SCAN the bonding also changed over 5 Å from the defect (Al236–O299 and Al134–O211), which is particular to this model, and the bands' shifts include that dipole. Atoms there moved by up to 1.0 Å, so in another cell the energy could differ by half an eV or more.", "By a continuum model that is good to about a factor of two, with a charge of +1 its periodic copies raise the formation energy by roughly 0.1 eV, against a lone defect's between the same electrodes."], "conventions": "A formation energy exchanges atoms with F₂ molecules and O₂ molecules. Edges and peaks count from the Fermi level, and the near atoms' places from the defect, with z rising through the oxide from interface 1 to 2. The barrier runs from the Fermi level to the oxide's conduction edge, and HSE06's is for its own relaxed stack. The bands' shift fades towards a far electrode because the two are shorted. A peak is one in the density of Kohn–Sham states on the oxide's atoms near the defect, between −5 and +2.8 eV, and isn't a charge transition level. An orbital of both spins that lay wholly on those atoms would count as two states. The defect's charge state counts from the clean site, and is inferred from the count of electrons, the spin and the electrode's gain of Bader electrons, where those agree. Other charge states are given if they were found within 0.7 eV in r²SCAN, or 0.35 in HSE06. The electrode's gain is a tenth to four fifths of the charge, since the oxide's polarisation offsets part of it, and its outer layer can take part.", "the_site_in_the_clean_stack_in_r²SCAN": [{"atom": "O223", "bonds_angstrom": ["Al 1.74", "Al 1.76", "Al 1.87"], "bader_charge": -1.73}], "formation_energy_eV": {"LAK": 0.92, "r²SCAN": 0.95}, "inferred_charge_state": {"HSE06": "+1", "LAK": "+1", "r²SCAN": "+1"}, "agreement_of_the_functionals": {"formation_energy": "the same sign in all, with a spread of 0.65 eV, or 90% of its mean size"}, "relaxed_structure": {"HSE06": {"bonds_angstrom": {"F328": {"Al251": 1.81, "Al292": 1.82, "Al307": 2.15}}, "new_bonds_between_host_atoms_angstrom": {"Al142–O302": 2.07, "Al157–O294": 1.85, "O159–Al251": 2.07, "O211–Al242": 1.85, "Al236–O299": 1.81, "O246–Al286": 2.26}, "broken_bonds_angstrom": {"Al134–O211": 3.23, "O141–Al244": 2.79, "Al157–O176": 2.89, "Al164–O249": 2.94, "Al236–O294": 2.94, "Al242–O296": 2.57}, "largest_move_of_a_host_atom_angstrom": {"within 5 Å": 0.96, "beyond": 1.0}, "near_atoms_angstrom": {"F328": [0.0, 0.0, 0.0], "Al251": [0.15, 0.71, -1.65], "Al292": [-1.27, 0.29, 1.28], "Al307": [0.54, -2.07, -0.2], "O144": [-0.23, 1.92], "O159": [0.25, -1.31, -2.06], "O296": [-1.38, -2.08, -0.35], "O136": [1.98, 1.13, -1.28], "O301": [-1.81, 0.0, -2.09], "O181": [-2.59, 0.93, 0.33], "Al262": [2.79, 0.08, -0.05], "O173": [0.73, -2.2, 1.58], "O288": [2.31, -1.51, -0.62], "O309": [2.35, 0.37, 1.57], "O198": [-1.8, -1.18, 1.94], "O141": [-0.23, 2.49, -1.52], "Al214": [-1.53, -1.83, -2.06]}}, "r²SCAN": {"bonds_angstrom": {"F328": {"Al251": 1.79, "Al292": 1.85, "Al307": 2.13}}, "new_bonds_between_host_atoms_angstrom": {"O159–Al251": 2.17, "O211–Al242": 1.87}, "broken_bonds_angstrom": {"Al134–O211": 3.0, "Al164–O249": 2.69, "Al242–O296": 2.6}, "largest_move_of_a_host_atom_angstrom": {"within 5 Å": 0.42, "beyond": 0.84}}}, "other_minima_without_the_electronic_search": {"r²SCAN": [{"eV_higher": 0.4, "bonded_to": "two Al"}, {"eV_higher": 0.45, "bonded_to": "two Al"}, {"eV_higher": 0.76, "bonded_to": "two Al"}]}, "electrons": {"HSE06": {"oxide_edges_nearest_the_defect_in_the_clean_stack_eV": {"valence": -3.72}, "those_edges_as_the_layer_of_defects_shifts_them_eV": {"valence": -4.07, "conduction": 1.36}, "peaks_that_it_adds_in_that_gap": "none found", "bader_electrons_gained_by_the_electrode": 0.45, "bader_charges": {"F328": -0.94, "Al251": 2.59, "Al292": 2.58, "Al307": 2.59}, "their_changes_from_the_clean_stack": {"Al251": 0.02, "Al292": 0.01, "Al307": 0.0}, "spin_on_the_near_atoms_muB": 0.0, "shift_of_the_oxide's_bands_eV_by_distance_from_that_interface": {"4 Å": -0.14, "7 Å": -0.22, "10 Å": -0.34, "13 Å": -0.21, "16 Å": -0.14}}, "LAK": {"oxide_edges_nearest_the_defect_in_the_clean_stack_eV": {"valence": -3.03}, "those_edges_as_the_layer_of_defects_shifts_them_eV": {"valence": -3.63, "conduction": 0.85}, "peaks_that_it_adds_in_that_gap": "none found", "bader_electrons_gained_by_the_electrode": 0.4, "bader_charges": {"F328": -0.95, "Al251": 2.6, "Al292": 2.6, "Al307": 2.6}, "their_changes_from_the_clean_stack": {"Al251": 0.01, "Al292": 0.01, "Al307": 0.0}, "spin_on_the_near_atoms_muB": 0.0, "shift_of_the_oxide's_bands_eV_by_distance_from_that_interface": {"4 Å": -0.29, "7 Å": -0.51, "10 Å": -0.57, "13 Å": -0.36, "16 Å": -0.26}}, "r²SCAN": {"oxide_edges_nearest_the_defect_in_the_clean_stack_eV": {"valence": -2.91}, "those_edges_as_the_layer_of_defects_shifts_them_eV": {"valence": -3.5, "conduction": 0.87}, "peaks_that_it_adds_in_that_gap": "none found", "bader_electrons_gained_by_the_electrode": 0.39, "bader_charges": {"F328": -0.95, "Al251": 2.6, "Al292": 2.59, "Al307": 2.6}, "their_changes_from_the_clean_stack": {"Al251": 0.01, "Al292": 0.01, "Al307": -0.01}, "spin_on_the_near_atoms_muB": 0.0, "shift_of_the_oxide's_bands_eV_by_distance_from_that_interface": {"4 Å": -0.28, "7 Å": -0.5, "10 Å": -0.56, "13 Å": -0.35, "16 Å": -0.25}}}, "run_times": ["search of the defect's forms with the learned potential PET-MAD (327 atoms): 297 s on 16 vCPUs (AMD EPYC).", "relaxation with r²SCAN (327 atoms): 197 s on 16 vCPUs (AMD EPYC).", "single point with r²SCAN, 2 runs (327 atoms): 277 to 877 s each on 32 vCPUs (AMD EPYC).", "relaxation with r²SCAN, 4 runs (327 atoms): 791 to 2,174 s each on 32 vCPUs (AMD EPYC, AMD EPYC 9755, Intel Xeon).", "relaxation with r²SCAN, 4 runs (327 atoms): 25 to 42 s each on one H100.", "relaxations with a learned potential, and not DFT (327 atoms): 19 s on one shared H100.", "single point with r²SCAN, 2 runs (327 atoms): 21 to 58 s each on one H100.", "single point with HSE06, 2 runs (327 atoms): 184 to 200 s each on one H200.", "relaxation with HSE06 (327 atoms): 107 s on one H200.", "relaxation with HSE06, 2 runs (327 atoms): 56 to 158 s each on one H100.", "single point with HSE06 (327 atoms): 267 s on one H100.", "single point with LAK (327 atoms): 797 s on 32 vCPUs (AMD EPYC).", "single point with LAK (327 atoms): 72 s on one H100."]}